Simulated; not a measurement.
{"material": "Pd₂Si on GaAs(110)", "family": "semiconductors under one contact", "design": {"semiconductor": "GaAs", "face": "(110)", "contact": "Pd2Si"}, "name": "Pd₂Si on GaAs(110)", "semiconductor": "GaAs", "semiconductor_face": "(110)", "contact": "Pd2Si", "contact_structure": "Fe₂P type", "contact_space_group": "P-62m", "spin": "none, so any magnetic order is left out", "terminating_element": null, "segregated_element": null, "method": "Periodic cells of alternating semiconductor and contact, each with two interfaces and its own orientation of the contact, which takes the strain. The learned potential PET-MAD chose each cell's endings and arrangement. Our DFT code then relaxed all but the semiconductor's middle in r²SCAN (PAW, 480 eV). A barrier joins r²SCAN's Fermi level to the bulk's HSE06 band edges through the electrostatic potential in that middle, with spin–orbit coupling in the valence edge. It and the interface energy are means of the cell's two interfaces. The interface energy is against the bulk semiconductor and the strained contact, whose strain energy is the learned potential's, at the chemical potentials given, and against the pure element for any added atoms. A relaxation has settled once its forces are under 0.12 eV/Å and the next step promises under 0.03 eV, or once they are under 0.35 eV/Å and two steps have gained under 0.03 eV.", "check_against_measurements": {"summary": "The calculated electron barriers were compared with 84 published values, for cleanly laid metals and a few silicides on 16 semiconductors, and their difference between two semiconductors under one contact was 0.42 eV off (root mean square), or 0.38 eV without two partly finished cases. Diamond, SiC, GaN and ZnO were then set aside, as their barriers had been 0.6 to 1.2 eV off in separate checks of changing the contact, and on the other eleven it was 0.30 eV off, against 0.58 eV for predicting none, with barriers that were 0.16 eV too low on average, and nearly 0.4 eV on ZnS, ZnTe and CdTe. The difference between two contacts on one III–V crystal was worse than predicting none, and so was that between two nitrides or other such compounds on Si or Ge. On Ge, counting a later comparison, six of the seven contacts that were calculated under 0.35 eV measure 0.49 to 0.60. The ordered alloys, InAs, GaSb, AlSb, AlP, BP, BAs, BeTe, CdSe, the polar faces of CdS, compound contacts on any of these but Si and Ge, hole barriers, interface energies and the effect of changing the face are unchecked.", "properties": {"electron barrier": {"bar": "missed, with an error in a change of 0.42 eV, against a bar of 0.40 and 1.50 for predicting no change, once two partly finished cases are counted", "least_change_taken_as_resolved": "0.45 eV"}}, "failed": {"a barrier's change between two contacts on one III–V crystal": "an error in a change of 0.22 eV, against a bar of 0.40 and 0.17 for predicting no change", "a barrier's change between two nitrides or other such compounds on Si or Ge": "an error in a change of 0.36 eV, against a bar of 0.40 and 0.26 for predicting no change"}}, "notes": ["arsenic's chemical potential is against its layers as r²SCAN relaxed them, which lie much further apart than in grey arsenic", "every interface is clean and at 0 K; the search lets the outer 3 to 4 Å of each crystal mix, which for a reactive metal can take up most or all of the contact, as that may be only 11 Å thick", "the search is short and can miss the lowest arrangement, and the barriers have no image lowering or band bending", "the k-mesh is shifted to leave out the zone's centre, so states at a band's very edge aren't sampled; a negative barrier means that the Fermi level lies in the band, and its size is rough", "VASP supplied the band edges' small steps from the k-mesh to the true extrema, and the spin–orbit shift"], "caution": "Some of these results are doubtful; see the notes after them.", "electron_barrier_eV": 0.72, "hole_barrier_eV": 0.5, "hse06_band_gap_eV": 1.23, "interface_energy_J_per_m2": 1.03, "values_are": "means over the cells", "cells_without_a_result": 0, "barrier_standard_error_eV": 0.08, "barrier_standard_error_is": "from the 0.14 eV by which such a contact's cells usually scatter", "chemical_potentials_against_the_elements_eV": {"Ga": -0.45, "As": -0.45, "Pd": -0.52, "Si": -1.04}, "cells": [{"contact_face": "(10-10)", "contact_strains_percent": [3.1, -2.6], "area_angstrom2": 113.7, "formula": "As68Ga70Pd87Si39", "electron_barrier_eV": 0.65, "hole_barrier_eV": 0.58, "interface_energy_J_per_m2": 1.04, "k_mesh": [4, 2, 1], "largest_force_eV_per_angstrom": 0.064, "relaxation_settled": true, "thickest_mixed_layer_angstrom": 0.4, "contact_atoms": 126, "contact_atoms_over_3.6_angstrom_from_the_semiconductors": 92, "structure_from_the_learned_potential": {"lattice_angstrom": [[-8.019, 5.671, 0.0], [-4.01, -11.341, 0.0], [0.451, 5.76, 43.402]], "species": ["Pd", "Pd", "Pd", "Pd", "Pd", "Si", "Pd", "Pd", "Si", "Pd", "Si", "Si", "Si", "Pd", "Pd", "Pd", "Pd", "Pd", "Si", "Pd", "Pd", "Si", "Si", "Pd", "Si", "Pd", "Pd", "Pd", "Pd", "Pd", "Ga", "Ga", "As", "As", "Ga", "Ga", "As", "As", "As", "Ga", "As", "As", "As", "As", "Ga", "Ga", "Ga", "As", "Ga", "Ga", "Ga", "Ga", "Ga", "Ga", "Ga", "As", "As", "As", "As", "As", "Ga", "As", "Ga", "As", "Ga", "As", "Ga", "As", "Ga", "As", "Ga", "As", "Ga", "As", "Ga", "As", "Ga", "As", "Ga", "As", "Ga", "As", "Ga", "As", "Ga", "As", "Ga", "As", "Ga", "As", "Ga", "As", "Ga", "As", "Ga", "As", "Ga", "As", "Ga", "As", "Ga", "As", "Ga", "As", "Ga", "As", "Ga", "As", "Ga", "As", "Ga", "As", "Ga", "As", "Ga", "As", "Ga", "As", "Ga", "As", "Ga", "As", "Ga", "As", "Ga", "As", "Ga", "As", "Ga", "As", "As", "As", "As", "As", "As", "Ga", "Ga", "Ga", "Ga", "Ga", "Ga", "Ga", "Ga", "As", "Ga", "Ga", "As", "As", "As", "As", "As", "Ga", "As", "Ga", "As", "As", "Ga", "As", "Ga", "Ga", "Ga", "Ga", "Pd", "As", "As", "Ga", "Ga", "As", "Ga", "Pd", "Pd", "Pd", "Pd", "Pd", "Si", "Pd", "Pd", "Pd", "Pd", "Pd", "Si", "Pd", "Si", "Si", "Si", "Pd", "Pd", "Pd", "Pd", "Pd", "Pd", "Pd", "Pd", "Pd", "Si", "Si", "Si", "Si", "Si", "Pd", "Pd", "Pd", "Pd", "Pd", "Pd", "Pd", "Pd", "Pd", "Pd", "Si", "Si", "Si", "Si", "Si", "Pd", "Pd", "Pd", "Pd", "Pd", "Pd", "Pd", "Pd", "Pd", "Pd", "Si", "Si", "Si", "Si", "Si", "Pd", "Pd", "Pd", "Pd", "Pd", "Pd", "Pd", "Pd", "Pd", "Pd", "Si", "Si", "Si", "Si", "Si", "Pd", "Pd", "Pd", "Pd", "Pd", "Pd", "Pd", "Pd", "Pd", "Pd", "Si", "Si", "Si", "Si", "Si", "Pd", "Pd", "Pd", "Pd", "Pd"], "cartesian_positions_angstrom": [[-6.378, 1.076, -16.432], [-5.502, -2.445, -16.185], [-6.597, -7.787, -16.17], [-7.508, -4.289, -16.162], [-4.004, -9.126, -16.157], [-3.78, 1.5, -16.192], [-1.634, -0.096, -16.154], [-8.155, -1.127, -15.995], [-9.588, -3.002, -16.068], [-9.046, 2.522, -15.99], [-2.204, -5.287, -15.862], [-8.658, -6.406, -15.888], [-3.133, -1.934, -15.962], [-4.79, -5.673, -15.852], [-7.036, 4.39, -15.777], [-4.305, -0.216, -14.748], [-4.85, 2.888, -14.467], [-9.952, -4.744, -14.425], [-7.169, 2.25, -14.492], [-2.676, -7.226, -14.4], [-3.436, -3.746, -14.341], [-5.876, -4.013, -14.34], [-5.099, -7.513, -14.242], [-2.076, 1.659, -14.118], [-0.168, 0.195, -14.084], [-7.109, -6.026, -14.033], [-8.86, 0.663, -13.87], [-7.975, -2.89, -13.721], [-2.086, -1.349, -13.621], [-6.192, 0.681, -13.028], [-10.077, -3.313, -12.339], [-1.783, -3.362, -12.282], [-7.884, -0.95, -12.275], [-4.283, -0.984, -12.296], [-5.857, -2.87, -12.149], [-6.01, 3.001, -12.004], [-3.926, -7.29, -12.028], [-8.069, 4.41, -12.031], [-7.89, -7.102, -11.981], [-6.02, -8.704, -11.879], [-5.992, -4.24, -10.101], [-6.049, 1.484, -10.014], [-10.004, -4.265, -10.049], [-2.008, -4.259, -10.024], [-3.997, -5.679, -10.108], [-4.055, 0.03, -10.041], [-8.007, -5.651, -10.014], [-2.01, 1.337, -9.884], [-8.031, -0.002, -9.96], [-8.014, 5.67, -9.947], [-5.989, -2.871, -8.044], [-10.036, -2.836, -8.037], [-2.017, -2.813, -8.015], [-5.995, 2.857, -7.983], [-6.014, -8.482, -7.98], [-4.01, -7.076, -8.058], [-4.03, -1.418, -8.05], [-8.006, -1.46, -8.014], [-8.005, -7.071, -8.011], [-8.008, 4.23, -7.988], [-4.01, 0.0, -6.015], [-6.015, -4.253, -6.015], [-8.019, -5.671, -6.015], [-6.015, 1.418, -6.015], [-4.01, -11.341, -6.015], [-2.005, -4.253, -6.015], [-4.01, -5.671, -6.015], [-2.005, 1.418, -6.015], [-8.019, 0.0, -6.015], [-10.024, -4.253, -6.015], [-6.015, -8.506, -4.01], [-4.01, -1.418, -4.01], [-6.015, -2.835, -4.01], [-8.019, -7.088, -4.01], [-10.024, -2.835, -4.01], [-8.019, 4.253, -4.01], [-2.005, -2.835, -4.01], [-4.01, -7.088, -4.01], [-6.015, 2.835, -4.01], [-8.019, -1.418, -4.01], [-4.01, -5.671, -2.005], [-2.005, 1.418, -2.005], [-4.01, 0.0, -2.005], [-6.015, -4.253, -2.005], [-8.019, 0.0, -2.005], [-10.024, -4.253, -2.005], [0.0, 0.0, -2.005], [-2.005, -4.253, -2.005], [-8.019, -5.671, -2.005], [-6.015, 1.418, -2.005], [-2.005, -2.835, 0.0], [-4.01, -7.088, 0.0], [-6.015, -8.506, 0.0], [-4.01, -1.418, 0.0], [-6.015, 2.835, 0.0], [-8.019, -1.418, 0.0], [-10.024, -2.835, 0.0], [-8.019, 4.253, 0.0], [-6.015, -2.835, 0.0], [-8.019, -7.088, 0.0], [0.0, 0.0, 2.005], [-2.005, -4.253, 2.005], [-4.01, -5.671, 2.005], [-6.015, -9.924, 2.005], [-8.019, -5.671, 2.005], [-6.015, 1.418, 2.005], [-8.019, 0.0, 2.005], [-10.024, -4.253, 2.005], [-4.01, 0.0, 2.005], [-6.015, -4.253, 2.005], [-10.024, -2.835, 4.01], [-8.019, 4.253, 4.01], [-2.005, -2.835, 4.01], [-4.01, -7.088, 4.01], [-6.015, -2.835, 4.01], [-8.019, -7.088, 4.01], [-6.015, 2.835, 4.01], [-8.019, -1.418, 4.01], [-6.015, -8.506, 4.01], [-4.01, -1.418, 4.01], [-8.019, 0.0, 6.015], [-10.024, -4.253, 6.015], [0.0, 0.0, 6.015], [-2.005, -4.253, 6.015], [-4.01, 0.0, 6.015], [-6.015, -4.253, 6.015], [-8.019, -5.671, 6.015], [-6.015, 1.418, 6.015], [-4.01, -5.671, 6.015], [-2.005, 1.418, 6.015], [-8.009, -1.419, 8.01], [-4.016, -7.115, 8.004], [-8.02, 4.236, 8.006], [-8.047, -7.083, 8.037], [-3.999, -1.408, 8.046], [-6.002, -2.815, 7.985], [-10.021, -2.828, 8.007], [-6.047, -8.499, 8.022], [-6.006, 2.812, 8.027], [-2.011, -2.856, 8.063], [-8.036, 5.787, 9.89], [-8.014, 0.006, 9.996], [-3.992, -5.708, 9.993], [-6.006, -4.334, 9.9], [-8.036, -5.664, 10.041], [-3.965, -0.021, 10.083], [-10.019, -4.203, 10.058], [-5.996, 1.416, 10.071], [-1.998, -4.295, 10.095], [-2.039, 1.491, 10.094], [-8.282, 4.301, 11.864], [-5.981, -2.934, 11.832], [-7.971, -1.497, 11.972], [-5.986, 3.058, 11.906], [-3.911, -1.658, 12.004], [-4.158, -7.012, 12.053], [-10.158, -2.717, 12.029], [-8.014, -6.856, 12.171], [-6.168, -8.522, 12.266], [-1.947, -3.283, 12.394], [-0.979, 0.568, 13.378], [-7.236, -0.27, 13.96], [-7.706, 3.109, 13.955], [-5.426, 1.678, 13.973], [-10.845, -3.941, 14.1], [-3.65, -5.755, 14.111], [-4.595, -0.819, 14.184], [-5.871, -3.95, 14.158], [-10.148, -6.311, 14.365], [-7.736, -5.748, 14.504], [-2.888, 1.708, 14.533], [-9.478, 0.951, 14.513], [-8.75, -2.53, 14.75], [-2.166, -1.22, 14.749], [-6.582, -7.56, 15.775], [-6.155, -2.023, 15.822], [-4.499, -8.883, 15.977], [-5.292, -5.592, 15.993], [-5.018, 3.389, 15.962], [-6.979, 1.4, 16.061], [-9.066, 2.747, 16.082], [-7.753, 4.734, 16.299], [-8.324, -0.627, 16.245], [-7.494, -4.064, 16.228], [-1.804, 0.476, 16.358], [-3.591, -3.359, 16.197], [-2.713, -6.727, 16.323], [-9.897, -4.571, 16.503], [-4.307, 0.031, 16.537], [-7.685, -6.109, 17.553], [-3.017, 2.2, 17.595], [-9.443, 0.984, 17.654], [-8.617, -2.46, 17.711], [-2.176, -1.497, 17.72], [-10.054, -6.521, 18.024], [-11.024, -2.934, 17.975], [-5.419, 1.74, 17.969], [-3.809, -5.138, 17.959], [-4.585, -1.887, 17.949], [-6.085, -3.841, 18.21], [-6.755, -0.448, 18.212], [-5.098, -7.264, 18.248], [-7.681, 2.919, 18.413], [-4.598, -10.61, 18.428], [-9.242, -4.47, 19.498], [-10.165, -0.943, 19.524], [-8.493, -7.823, 19.599], [-2.884, -3.31, 19.637], [-3.681, 0.157, 19.49], [-6.987, -5.775, 19.854], [-7.762, -2.298, 19.91], [-6.163, -9.102, 19.869], [-8.59, 1.048, 19.939], [-1.341, -1.276, 19.947], [-4.67, -5.345, 20.233], [-5.403, -1.966, 20.216], [-3.776, -8.759, 20.264], [-6.22, 1.429, 20.254], [-7.0, 4.844, 20.257], [-8.5, -6.037, 21.759], [-9.312, -2.613, 21.718], [-3.662, 1.869, 21.746], [-2.098, -4.902, 21.804], [-2.912, -1.455, 21.789], [-4.182, -3.492, 21.762], [-5.005, -0.098, 21.717], [-3.413, -6.907, 21.733], [-5.791, 3.298, 21.76], [-10.55, -4.644, 21.731], [-6.722, -3.944, 21.702], [-7.505, -0.541, 21.74], [-5.903, -7.365, 21.752], [-8.333, 2.884, 21.785], [-1.057, 0.567, 21.697], [-4.634, -5.346, 23.204], [-5.456, -1.968, 23.203], [-3.797, -8.824, 23.216], [-6.274, 1.48, 23.216], [-7.006, 4.88, 23.26], [-6.978, -5.782, 23.59], [-7.797, -2.361, 23.603], [-6.133, -9.315, 23.622], [-8.602, 0.984, 23.656], [-1.4, -1.086, 23.659], [-2.929, -3.248, 24.037], [-3.819, 0.134, 23.965], [-10.176, -1.032, 23.941], [-8.488, -7.884, 23.952], [-9.247, -4.387, 23.964], [-6.098, -3.888, 25.121], [-6.914, -0.388, 25.108], [-5.376, -7.34, 25.026], [-7.994, 2.992, 25.032], [-4.395, -10.642, 25.262], [-3.75, -5.298, 25.431], [-4.586, -1.797, 25.45], [-11.042, -2.808, 25.5], [-5.349, 1.562, 25.458], [-10.198, -6.518, 25.525], [-9.477, 0.773, 25.932], [-2.31, -1.225, 25.939], [-8.634, -2.394, 25.864], [-2.955, 1.893, 25.921], [-7.805, -5.994, 25.824]]}, "structure_relaxed_in_r2scan": {"lattice_angstrom": [[-8.019, 5.671, 0.0], [-4.01, -11.341, 0.0], [0.467, 5.749, 43.389]], "species": ["Pd", "Pd", "Pd", "Pd", "Pd", "Si", "Pd", "Pd", "Si", "Pd", "Si", "Si", "Si", "Pd", "Pd", "Pd", "Pd", "Pd", "Si", "Pd", "Pd", "Si", "Si", "Pd", "Si", "Pd", "Pd", "Pd", "Pd", "Pd", "Ga", "Ga", "As", "As", "Ga", "Ga", "As", "As", "As", "Ga", "As", "As", "As", "As", "Ga", "Ga", "Ga", "As", "Ga", "Ga", "Ga", "Ga", "Ga", "Ga", "Ga", "As", "As", "As", "As", "As", "Ga", "As", "Ga", "As", "Ga", "As", "Ga", "As", "Ga", "As", "Ga", "As", "Ga", "As", "Ga", "As", "Ga", "As", "Ga", "As", "Ga", "As", "Ga", "As", "Ga", "As", "Ga", "As", "Ga", "As", "Ga", "As", "Ga", "As", "Ga", "As", "Ga", "As", "Ga", "As", "Ga", "As", "Ga", "As", "Ga", "As", "Ga", "As", "Ga", "As", "Ga", "As", "Ga", "As", "Ga", "As", "Ga", "As", "Ga", "As", "Ga", "As", "Ga", "As", "Ga", "As", "Ga", "As", "Ga", "As", "As", "As", "As", "As", "As", "Ga", "Ga", "Ga", "Ga", "Ga", "Ga", "Ga", "Ga", "As", "Ga", "Ga", "As", "As", "As", "As", "As", "Ga", "As", "Ga", "As", "As", "Ga", "As", "Ga", "Ga", "Ga", "Ga", "Pd", "As", "As", "Ga", "Ga", "As", "Ga", "Pd", "Pd", "Pd", "Pd", "Pd", "Si", "Pd", "Pd", "Pd", "Pd", "Pd", "Si", "Pd", "Si", "Si", "Si", "Pd", "Pd", "Pd", "Pd", "Pd", "Pd", "Pd", "Pd", "Pd", "Si", "Si", "Si", "Si", "Si", "Pd", "Pd", "Pd", "Pd", "Pd", "Pd", "Pd", "Pd", "Pd", "Pd", "Si", "Si", "Si", "Si", "Si", "Pd", "Pd", "Pd", "Pd", "Pd", "Pd", "Pd", "Pd", "Pd", "Pd", "Si", "Si", "Si", "Si", "Si", "Pd", "Pd", "Pd", "Pd", "Pd", "Pd", "Pd", "Pd", "Pd", "Pd", "Si", "Si", "Si", "Si", "Si", "Pd", "Pd", "Pd", "Pd", "Pd", "Pd", "Pd", "Pd", "Pd", "Pd", "Si", "Si", "Si", "Si", "Si", "Pd", "Pd", "Pd", "Pd", "Pd"], "cartesian_positions_angstrom": [[-6.398, 1.085, -16.414], [-5.516, -2.416, -16.219], [-6.586, -7.764, -16.15], [-7.512, -4.286, -16.145], [-4.006, -9.12, -16.233], [-3.747, 1.506, -16.154], [-1.619, -0.083, -16.15], [-8.175, -1.12, -15.984], [-9.591, -3.008, -16.082], [-9.034, 2.504, -16.0], [-2.226, -5.292, -15.846], [-8.663, -6.392, -15.899], [-3.129, -1.898, -16.001], [-4.76, -5.698, -15.808], [-7.05, 4.406, -15.764], [-4.299, -0.21, -14.717], [-4.862, 2.909, -14.493], [-9.954, -4.742, -14.44], [-7.177, 2.286, -14.487], [-2.648, -7.262, -14.39], [-3.45, -3.676, -14.391], [-5.867, -3.991, -14.366], [-5.117, -7.501, -14.173], [-2.048, 1.663, -14.131], [-0.158, 0.204, -14.039], [-7.103, -6.002, -14.012], [-8.874, 0.66, -13.875], [-7.965, -2.872, -13.739], [-2.054, -1.347, -13.611], [-6.231, 0.708, -13.024], [-10.086, -3.334, -12.344], [-1.765, -3.357, -12.282], [-7.936, -0.946, -12.264], [-4.307, -1.004, -12.295], [-5.909, -2.844, -12.123], [-5.998, 3.003, -12.028], [-3.937, -7.316, -11.976], [-8.038, 4.416, -12.001], [-7.872, -7.13, -11.969], [-6.013, -8.737, -11.881], [-5.999, -4.237, -10.084], [-6.042, 1.454, -10.04], [-9.996, -4.261, -10.041], [-1.998, -4.248, -10.021], [-3.994, -5.668, -10.115], [-4.046, -0.003, -10.049], [-8.005, -5.659, -10.018], [-2.01, 1.326, -9.864], [-8.027, -0.02, -9.966], [-8.006, 5.681, -9.934], [-5.993, -2.865, -8.04], [-10.036, -2.828, -8.037], [-2.009, -2.812, -8.017], [-5.992, 2.838, -8.005], [-6.013, -8.479, -7.984], [-4.011, -7.066, -8.057], [-4.025, -1.42, -8.033], [-8.008, -1.453, -8.0], [-8.01, -7.076, -8.012], [-7.998, 4.229, -7.983], [-4.01, 0.0, -6.015], [-6.015, -4.253, -6.015], [-8.019, -5.671, -6.015], [-6.015, 1.418, -6.015], [-4.01, -11.341, -6.015], [-2.005, -4.253, -6.015], [-4.01, -5.671, -6.015], [-2.005, 1.418, -6.015], [-8.019, 0.0, -6.015], [-10.024, -4.253, -6.015], [-6.015, -8.506, -4.01], [-4.01, -1.418, -4.01], [-6.015, -2.835, -4.01], [-8.019, -7.088, -4.01], [-10.024, -2.835, -4.01], [-8.019, 4.253, -4.01], [-2.005, -2.835, -4.01], [-4.01, -7.088, -4.01], [-6.015, 2.835, -4.01], [-8.019, -1.418, -4.01], [-4.01, -5.671, -2.005], [-2.005, 1.418, -2.005], [-4.01, 0.0, -2.005], [-6.015, -4.253, -2.005], [-8.019, 0.0, -2.005], [-10.024, -4.253, -2.005], [0.0, 0.0, -2.005], [-2.005, -4.253, -2.005], [-8.019, -5.671, -2.005], [-6.015, 1.418, -2.005], [-2.005, -2.835, 0.0], [-4.01, -7.088, 0.0], [-6.015, -8.506, 0.0], [-4.01, -1.418, 0.0], [-6.015, 2.835, 0.0], [-8.019, -1.418, 0.0], [-10.024, -2.835, 0.0], [-8.019, 4.253, 0.0], [-6.015, -2.835, 0.0], [-8.019, -7.088, 0.0], [0.0, 0.0, 2.005], [-2.005, -4.253, 2.005], [-4.01, -5.671, 2.005], [-6.015, -9.924, 2.005], [-8.019, -5.671, 2.005], [-6.015, 1.418, 2.005], [-8.019, 0.0, 2.005], [-10.024, -4.253, 2.005], [-4.01, 0.0, 2.005], [-6.015, -4.253, 2.005], [-10.024, -2.835, 4.01], [-8.019, 4.253, 4.01], [-2.005, -2.835, 4.01], [-4.01, -7.088, 4.01], [-6.015, -2.835, 4.01], [-8.019, -7.088, 4.01], [-6.015, 2.835, 4.01], [-8.019, -1.418, 4.01], [-6.015, -8.506, 4.01], [-4.01, -1.418, 4.01], [-8.019, 0.0, 6.015], [-10.024, -4.253, 6.015], [0.0, 0.0, 6.015], [-2.005, -4.253, 6.015], [-4.01, 0.0, 6.015], [-6.015, -4.253, 6.015], [-8.019, -5.671, 6.015], [-6.015, 1.418, 6.015], [-4.01, -5.671, 6.015], [-2.005, 1.418, 6.015], [-8.013, -1.416, 8.002], [-4.02, -7.115, 7.995], [-8.025, 4.248, 8.012], [-8.048, -7.077, 8.026], [-4.004, -1.397, 8.042], [-6.002, -2.812, 7.985], [-10.025, -2.827, 8.013], [-6.048, -8.501, 8.026], [-6.011, 2.826, 8.02], [-2.016, -2.849, 8.067], [-8.048, 5.806, 9.906], [-8.012, 0.038, 9.971], [-3.995, -5.714, 9.993], [-6.02, -4.348, 9.877], [-8.058, -5.664, 10.039], [-3.977, -0.001, 10.085], [-10.023, -4.186, 10.064], [-6.004, 1.444, 10.057], [-2.01, -4.286, 10.087], [-2.05, 1.514, 10.091], [-8.327, 4.271, 11.842], [-5.99, -2.936, 11.8], [-7.943, -1.467, 11.922], [-6.021, 3.088, 11.895], [-3.94, -1.659, 11.951], [-4.146, -7.005, 12.062], [-10.126, -2.689, 12.043], [-8.03, -6.858, 12.159], [-6.168, -8.513, 12.28], [-1.992, -3.29, 12.403], [-0.981, 0.564, 13.386], [-7.296, -0.264, 13.94], [-7.695, 3.149, 13.975], [-5.416, 1.645, 13.918], [-10.82, -3.955, 14.085], [-3.666, -5.679, 14.089], [-4.556, -0.761, 14.123], [-5.897, -3.965, 14.093], [-10.114, -6.305, 14.397], [-7.709, -5.758, 14.509], [-2.889, 1.731, 14.53], [-9.506, 1.015, 14.535], [-8.691, -2.639, 14.75], [-2.152, -1.245, 14.779], [-6.54, -7.558, 15.845], [-6.113, -2.036, 15.768], [-4.464, -8.947, 15.988], [-5.297, -5.546, 15.992], [-5.014, 3.369, 15.998], [-6.946, 1.338, 16.006], [-9.026, 2.752, 16.143], [-7.756, 4.793, 16.295], [-8.338, -0.669, 16.197], [-7.46, -4.08, 16.27], [-1.826, 0.476, 16.374], [-3.588, -3.363, 16.346], [-2.71, -6.754, 16.297], [-9.871, -4.578, 16.515], [-4.306, 0.019, 16.506], [-7.701, -6.099, 17.586], [-3.016, 2.182, 17.621], [-9.409, 0.94, 17.649], [-8.601, -2.469, 17.717], [-2.182, -1.466, 17.738], [-10.065, -6.514, 18.036], [-11.018, -2.943, 17.984], [-5.418, 1.731, 17.982], [-3.768, -5.206, 17.974], [-4.611, -1.84, 17.975], [-6.036, -3.844, 18.204], [-6.745, -0.442, 18.186], [-5.095, -7.278, 18.196], [-7.678, 2.918, 18.341], [-4.655, -10.617, 18.478], [-9.203, -4.483, 19.522], [-10.136, -0.943, 19.536], [-8.489, -7.831, 19.599], [-2.859, -3.32, 19.629], [-3.756, 0.174, 19.478], [-6.963, -5.808, 19.881], [-7.754, -2.332, 19.923], [-6.152, -9.122, 19.9], [-8.613, 1.098, 19.954], [-1.326, -1.304, 19.961], [-4.648, -5.371, 20.227], [-5.414, -1.973, 20.228], [-3.767, -8.753, 20.259], [-6.259, 1.457, 20.251], [-6.989, 4.814, 20.254], [-8.493, -6.052, 21.767], [-9.312, -2.617, 21.719], [-3.661, 1.874, 21.758], [-2.101, -4.897, 21.816], [-2.919, -1.452, 21.77], [-4.183, -3.5, 21.752], [-5.009, -0.09, 21.701], [-3.4, -6.913, 21.74], [-5.776, 3.291, 21.786], [-10.545, -4.654, 21.718], [-6.703, -3.961, 21.699], [-7.505, -0.54, 21.723], [-5.887, -7.379, 21.749], [-8.328, 2.881, 21.841], [-1.042, 0.554, 21.689], [-4.639, -5.36, 23.197], [-5.469, -1.958, 23.189], [-3.795, -8.83, 23.206], [-6.254, 1.462, 23.212], [-6.989, 4.881, 23.258], [-6.981, -5.789, 23.602], [-7.8, -2.356, 23.599], [-6.128, -9.314, 23.624], [-8.583, 0.962, 23.646], [-1.389, -1.093, 23.639], [-2.972, -3.237, 24.018], [-3.815, 0.124, 23.973], [-10.188, -1.039, 23.952], [-8.492, -7.889, 23.979], [-9.238, -4.375, 23.943], [-6.128, -3.874, 25.108], [-6.931, -0.386, 25.115], [-5.402, -7.358, 25.03], [-8.005, 2.99, 25.01], [-4.417, -10.651, 25.247], [-3.755, -5.295, 25.415], [-4.59, -1.819, 25.434], [-11.043, -2.826, 25.486], [-5.358, 1.557, 25.461], [-10.21, -6.496, 25.516], [-9.474, 0.776, 25.906], [-2.294, -1.243, 25.927], [-8.625, -2.418, 25.868], [-2.965, 1.873, 25.93], [-7.819, -5.96, 25.831]]}}, {"contact_face": "(10-10)", "contact_strains_percent": [4.9, -4.3], "area_angstrom2": 91.0, "formula": "As49Ga51Pd64Si27", "electron_barrier_eV": 0.67, "hole_barrier_eV": 0.56, "interface_energy_J_per_m2": 1.0, "rough_electron_barriers_at_the_semiconductors_upper_and_lower_faces_from_the_field_in_its_middle_eV": [0.74, 0.6], "k_mesh": [4, 2, 1], "largest_force_eV_per_angstrom": 0.083, "relaxation_settled": true, "thickest_mixed_layer_angstrom": 1.8, "contact_atoms": 91, "contact_atoms_over_3.6_angstrom_from_the_semiconductors": 57, "structure_from_the_learned_potential": {"lattice_angstrom": [[4.01, 5.671, 0.0], [-12.029, 5.671, 0.0], [3.652, -4.761, 39.228]], "species": ["Pd", "Pd", "Pd", "Pd", "Pd", "Si", "Pd", "Pd", "Pd", "Si", "Pd", "Pd", "Si", "Pd", "Si", "Pd", "Pd", "Pd", "Pd", "Ga", "As", "Ga", "As", "Ga", "Pd", "As", "As", "Ga", "Ga", "As", "Ga", "As", "Ga", "Ga", "Ga", "Ga", "Ga", "As", "As", "As", "As", "Ga", "As", "Ga", "As", "Ga", "As", "Ga", "As", "Ga", "As", "Ga", "As", "Ga", "As", "Ga", "As", "Ga", "As", "Ga", "As", "Ga", "As", "Ga", "As", "Ga", "As", "Ga", "As", "Ga", "As", "Ga", "As", "Ga", "As", "Ga", "As", "Ga", "As", "Ga", "As", "Ga", "As", "Ga", "As", "Ga", "As", "Ga", "As", "Ga", "As", "Ga", "As", "Ga", "As", "Ga", "As", "As", "As", "As", "As", "Ga", "Ga", "Ga", "Ga", "Ga", "Ga", "Ga", "As", "As", "Ga", "As", "As", "As", "As", "Ga", "Ga", "Ga", "As", "Pd", "Pd", "Pd", "Pd", "Ga", "Pd", "Pd", "Pd", "Pd", "Si", "Pd", "Pd", "Si", "Si", "Pd", "Pd", "Pd", "Pd", "Pd", "Pd", "Si", "Si", "Si", "Si", "Pd", "Pd", "Pd", "Pd", "Pd", "Pd", "Pd", "Pd", "Si", "Si", "Si", "Si", "Pd", "Pd", "Pd", "Pd", "Pd", "Pd", "Pd", "Pd", "Pd", "Pd", "Pd", "Pd", "Si", "Si", "Si", "Si", "Pd", "Pd", "Pd", "Pd", "Si", "Si", "Si", "Si", "Pd", "Pd", "Pd", "Pd", "Pd", "Pd", "Pd", "Pd", "Si", "Si", "Si", "Si"], "cartesian_positions_angstrom": [[-6.483, 6.834, -15.424], [-4.426, 9.954, -15.41], [-1.545, 2.505, -15.387], [0.562, 5.694, -15.396], [-6.811, 9.362, -14.218], [0.098, 3.657, -14.143], [-8.713, 6.781, -13.884], [-1.854, 5.242, -14.07], [-2.554, 8.409, -13.904], [-4.867, 7.849, -13.954], [-4.61, 5.306, -13.914], [-3.794, 2.323, -13.794], [-6.919, 5.136, -13.723], [2.472, 3.818, -13.715], [2.22, 6.34, -13.714], [0.544, 1.15, -13.75], [-8.656, 4.285, -12.404], [-1.332, 2.753, -12.356], [0.48, 5.275, -12.386], [-1.41, 7.027, -12.181], [-3.373, 4.178, -12.15], [-7.739, 8.194, -12.049], [-6.971, 10.709, -12.066], [1.182, 2.858, -11.75], [-4.039, 7.238, -11.814], [-6.109, 7.109, -10.287], [-1.904, 1.493, -10.178], [-8.034, 5.454, -10.341], [-3.977, 5.468, -10.023], [-9.907, 7.21, -9.904], [0.114, 5.658, -9.966], [-2.018, 6.997, -9.824], [-7.928, 11.479, -9.842], [-5.996, 8.426, -8.118], [-1.973, 2.781, -8.072], [-2.089, 8.57, -7.958], [-9.99, 8.578, -7.929], [-8.076, 4.29, -8.102], [-4.029, 4.182, -7.989], [0.014, 4.244, -7.995], [-7.958, 9.908, -7.995], [-8.019, 5.671, -6.015], [-6.015, 7.088, -6.015], [-4.01, 5.671, -6.015], [-2.005, 7.088, -6.015], [0.0, 0.0, -6.015], [-10.024, 7.088, -6.015], [0.0, 5.671, -6.015], [-2.005, 1.418, -6.015], [-6.015, 8.506, -4.01], [-8.019, 4.253, -4.01], [-6.015, 2.835, -4.01], [-4.01, 4.253, -4.01], [2.005, 2.835, -4.01], [-8.019, 9.924, -4.01], [-2.005, 2.835, -4.01], [0.0, 4.253, -4.01], [-8.019, 5.671, -2.005], [-6.015, 7.088, -2.005], [-4.01, 5.671, -2.005], [-2.005, 7.088, -2.005], [-12.029, 5.671, -2.005], [-10.024, 7.088, -2.005], [0.0, 5.671, -2.005], [-2.005, 1.418, -2.005], [-6.015, 8.506, 0.0], [-8.019, 4.253, 0.0], [-6.015, 2.835, 0.0], [-4.01, 4.253, 0.0], [2.005, 2.835, 0.0], [-8.019, 9.924, 0.0], [-2.005, 2.835, 0.0], [0.0, 4.253, 0.0], [-8.019, 5.671, 2.005], [-6.015, 7.088, 2.005], [-4.01, 5.671, 2.005], [-2.005, 7.088, 2.005], [0.0, 0.0, 2.005], [-10.024, 7.088, 2.005], [0.0, 5.671, 2.005], [-2.005, 1.418, 2.005], [-6.015, 8.506, 4.01], [-8.019, 4.253, 4.01], [-6.015, 2.835, 4.01], [-4.01, 4.253, 4.01], [-10.024, 8.506, 4.01], [-8.019, 9.924, 4.01], [-2.005, 2.835, 4.01], [0.0, 4.253, 4.01], [-8.019, 5.671, 6.015], [-6.015, 7.088, 6.015], [-4.01, 5.671, 6.015], [-2.005, 7.088, 6.015], [0.0, 0.0, 6.015], [-10.024, 7.088, 6.015], [0.0, 5.671, 6.015], [-2.005, 1.418, 6.015], [-7.987, 4.21, 7.978], [-0.029, 4.193, 7.98], [-4.015, 4.272, 8.026], [-8.028, 9.961, 8.059], [-10.021, 8.55, 7.973], [-1.959, 8.503, 8.0], [-6.034, 8.507, 8.072], [-2.054, 2.78, 8.095], [-7.842, 5.761, 9.837], [-4.077, 5.732, 9.991], [0.055, 5.524, 10.031], [-1.953, 6.965, 9.919], [-9.933, 7.037, 9.904], [-8.076, 11.461, 10.026], [-2.106, 1.468, 10.227], [-5.966, 7.298, 10.239], [-0.005, 3.498, 11.582], [-7.531, 3.984, 11.729], [-3.84, 4.542, 12.114], [-1.68, 7.936, 12.148], [-9.755, 7.978, 12.148], [-7.486, 10.597, 12.297], [-5.723, 8.779, 12.425], [-7.66, 6.389, 12.508], [-3.063, 2.102, 12.51], [-1.01, 5.428, 12.742], [-1.163, 2.996, 13.867], [-5.897, 4.574, 13.86], [-3.723, 7.604, 14.054], [-8.118, 8.813, 13.87], [3.098, 6.044, 13.971], [-8.335, 4.551, 14.07], [1.225, 3.679, 13.968], [-10.147, 6.213, 14.046], [0.781, 6.021, 14.242], [-5.999, 7.039, 14.059], [-3.208, 4.689, 14.459], [-1.053, 7.58, 14.533], [-5.902, 9.113, 15.48], [-7.839, 6.583, 15.54], [-2.644, 2.214, 15.722], [-0.789, 4.865, 15.677], [-2.644, 6.537, 15.988], [-7.687, 10.791, 15.887], [-4.734, 3.708, 16.061], [-9.605, 8.232, 15.839], [1.85, 5.048, 16.358], [-3.276, 9.513, 16.266], [0.1, 1.973, 16.078], [-5.145, 6.25, 16.227], [-0.636, 7.128, 17.528], [-9.667, 5.659, 17.427], [-2.778, 4.468, 17.512], [-7.72, 8.643, 17.48], [-0.209, 4.378, 17.914], [-5.174, 8.825, 17.807], [-2.111, 1.648, 17.928], [-7.173, 5.947, 17.797], [1.647, 2.852, 18.193], [-3.343, 7.306, 18.162], [3.713, 5.777, 18.21], [-5.448, 4.275, 18.283], [-1.369, 5.498, 19.752], [-6.399, 9.745, 19.687], [-3.368, 2.727, 19.71], [-8.349, 6.92, 19.685], [1.369, 5.444, 19.698], [-7.705, 4.026, 19.867], [-0.642, 2.604, 19.705], [-5.643, 6.885, 19.623], [-8.752, 9.487, 19.685], [-1.722, 8.037, 19.775], [-10.65, 6.572, 19.693], [-3.714, 5.249, 19.667], [1.656, 2.839, 21.178], [-3.417, 7.104, 21.24], [3.719, 5.8, 21.191], [-5.333, 4.411, 21.216], [-0.171, 4.429, 21.586], [-5.242, 8.662, 21.556], [-2.177, 1.622, 21.537], [-7.097, 6.024, 21.582], [-7.748, 8.644, 21.881], [-0.732, 7.264, 21.898], [-9.617, 5.619, 21.935], [-2.668, 4.305, 21.98], [1.86, 5.017, 23.03], [-3.216, 9.303, 23.103], [-0.168, 2.271, 23.132], [-5.086, 6.29, 23.322], [-9.706, 8.121, 23.509], [-2.647, 6.693, 23.513], [-7.698, 10.765, 23.434], [-4.748, 3.652, 23.456]]}, "structure_relaxed_in_r2scan": {"lattice_angstrom": [[4.01, 5.671, 0.0], [-12.029, 5.671, 0.0], [3.601, -4.844, 39.246]], "species": ["Pd", "Pd", "Pd", "Pd", "Pd", "Si", "Pd", "Pd", "Pd", "Si", "Pd", "Pd", "Si", "Pd", "Si", "Pd", "Pd", "Pd", "Pd", "Ga", "As", "Ga", "As", "Ga", "Pd", "As", "As", "Ga", "Ga", "As", "Ga", "As", "Ga", "Ga", "Ga", "Ga", "Ga", "As", "As", "As", "As", "Ga", "As", "Ga", "As", "Ga", "As", "Ga", "As", "Ga", "As", "Ga", "As", "Ga", "As", "Ga", "As", "Ga", "As", "Ga", "As", "Ga", "As", "Ga", "As", "Ga", "As", "Ga", "As", "Ga", "As", "Ga", "As", "Ga", "As", "Ga", "As", "Ga", "As", "Ga", "As", "Ga", "As", "Ga", "As", "Ga", "As", "Ga", "As", "Ga", "As", "Ga", "As", "Ga", "As", "Ga", "As", "As", "As", "As", "As", "Ga", "Ga", "Ga", "Ga", "Ga", "Ga", "Ga", "As", "As", "Ga", "As", "As", "As", "As", "Ga", "Ga", "Ga", "As", "Pd", "Pd", "Pd", "Pd", "Ga", "Pd", "Pd", "Pd", "Pd", "Si", "Pd", "Pd", "Si", "Si", "Pd", "Pd", "Pd", "Pd", "Pd", "Pd", "Si", "Si", "Si", "Si", "Pd", "Pd", "Pd", "Pd", "Pd", "Pd", "Pd", "Pd", "Si", "Si", "Si", "Si", "Pd", "Pd", "Pd", "Pd", "Pd", "Pd", "Pd", "Pd", "Pd", "Pd", "Pd", "Pd", "Si", "Si", "Si", "Si", "Pd", "Pd", "Pd", "Pd", "Si", "Si", "Si", "Si", "Pd", "Pd", "Pd", "Pd", "Pd", "Pd", "Pd", "Pd", "Si", "Si", "Si", "Si"], "cartesian_positions_angstrom": [[-6.388, 6.935, -15.404], [-4.357, 10.01, -15.483], [-1.49, 2.691, -15.328], [0.567, 5.766, -15.437], [-6.757, 9.532, -14.316], [0.188, 3.759, -14.05], [-8.681, 6.858, -13.962], [-1.773, 5.346, -13.975], [-2.471, 8.512, -13.849], [-4.806, 7.993, -13.973], [-4.567, 5.382, -13.856], [-3.739, 2.325, -13.734], [-6.904, 5.22, -13.785], [2.559, 3.946, -13.711], [2.273, 6.438, -13.759], [0.585, 1.255, -13.768], [-8.61, 4.328, -12.439], [-1.254, 2.866, -12.3], [0.607, 5.372, -12.296], [-1.383, 7.1, -12.114], [-3.344, 4.2, -12.122], [-7.671, 8.274, -12.123], [-6.906, 10.77, -12.095], [1.31, 2.869, -11.766], [-4.014, 7.28, -11.813], [-6.137, 7.127, -10.313], [-1.908, 1.444, -10.222], [-8.068, 5.464, -10.312], [-4.028, 5.467, -10.054], [-9.934, 7.217, -9.866], [0.041, 5.632, -9.905], [-2.049, 6.974, -9.77], [-7.919, 11.467, -9.865], [-6.0, 8.416, -8.128], [-2.02, 2.75, -8.084], [-2.101, 8.583, -7.941], [-9.984, 8.582, -7.918], [-8.089, 4.29, -8.08], [-4.041, 4.192, -7.998], [-0.01, 4.202, -7.971], [-7.959, 9.912, -7.994], [-8.019, 5.671, -6.015], [-6.015, 7.088, -6.015], [-4.01, 5.671, -6.015], [-2.005, 7.088, -6.015], [0.0, 0.0, -6.015], [-10.024, 7.088, -6.015], [0.0, 5.671, -6.015], [-2.005, 1.418, -6.015], [-6.015, 8.506, -4.01], [-8.019, 4.253, -4.01], [-6.015, 2.835, -4.01], [-4.01, 4.253, -4.01], [2.005, 2.835, -4.01], [-8.019, 9.924, -4.01], [-2.005, 2.835, -4.01], [0.0, 4.253, -4.01], [-8.019, 5.671, -2.005], [-6.015, 7.088, -2.005], [-4.01, 5.671, -2.005], [-2.005, 7.088, -2.005], [-12.029, 5.671, -2.005], [-10.024, 7.088, -2.005], [0.0, 5.671, -2.005], [-2.005, 1.418, -2.005], [-6.015, 8.506, 0.0], [-8.019, 4.253, 0.0], [-6.015, 2.835, 0.0], [-4.01, 4.253, 0.0], [2.005, 2.835, 0.0], [-8.019, 9.924, 0.0], [-2.005, 2.835, 0.0], [0.0, 4.253, 0.0], [-8.019, 5.671, 2.005], [-6.015, 7.088, 2.005], [-4.01, 5.671, 2.005], [-2.005, 7.088, 2.005], [0.0, 0.0, 2.005], [-10.024, 7.088, 2.005], [0.0, 5.671, 2.005], [-2.005, 1.418, 2.005], [-6.015, 8.506, 4.01], [-8.019, 4.253, 4.01], [-6.015, 2.835, 4.01], [-4.01, 4.253, 4.01], [-10.024, 8.506, 4.01], [-8.019, 9.924, 4.01], [-2.005, 2.835, 4.01], [0.0, 4.253, 4.01], [-8.019, 5.671, 6.015], [-6.015, 7.088, 6.015], [-4.01, 5.671, 6.015], [-2.005, 7.088, 6.015], [0.0, 0.0, 6.015], [-10.024, 7.088, 6.015], [0.0, 5.671, 6.015], [-2.005, 1.418, 6.015], [-8.012, 4.218, 7.992], [-0.078, 4.155, 7.964], [-4.022, 4.296, 8.05], [-8.055, 9.941, 8.035], [-10.051, 8.538, 7.975], [-1.969, 8.532, 7.974], [-6.054, 8.505, 8.055], [-2.102, 2.739, 8.096], [-7.896, 5.754, 9.871], [-4.148, 5.786, 10.021], [-0.119, 5.412, 10.041], [-1.997, 6.974, 9.857], [-10.012, 7.019, 9.904], [-8.121, 11.396, 10.02], [-2.237, 1.314, 10.147], [-6.04, 7.326, 10.213], [-0.281, 3.329, 11.63], [-7.356, 3.896, 11.808], [-3.862, 4.698, 12.186], [-1.373, 7.961, 11.995], [-9.848, 7.856, 12.194], [-7.61, 10.581, 12.322], [-5.707, 8.941, 12.434], [-7.684, 6.312, 12.507], [-2.718, 2.414, 12.39], [-1.094, 5.374, 12.683], [-1.101, 3.117, 14.167], [-5.859, 4.706, 13.953], [-3.742, 7.7, 14.017], [-8.14, 8.736, 13.86], [3.114, 6.105, 14.011], [-8.273, 4.56, 14.143], [1.247, 3.787, 13.882], [-10.132, 6.155, 14.086], [0.794, 6.151, 13.979], [-6.063, 7.148, 14.042], [-3.162, 4.747, 14.552], [-1.05, 7.673, 14.412], [-5.918, 9.187, 15.461], [-7.871, 6.595, 15.625], [-2.687, 2.113, 15.725], [-0.676, 5.136, 15.671], [-2.63, 6.648, 15.97], [-7.621, 10.931, 15.95], [-4.728, 3.751, 16.058], [-9.621, 8.279, 15.812], [1.942, 5.01, 16.349], [-3.283, 9.525, 16.334], [0.119, 2.069, 16.113], [-5.139, 6.399, 16.212], [-0.721, 7.33, 17.48], [-9.557, 5.5, 17.578], [-2.684, 4.464, 17.459], [-7.768, 8.8, 17.415], [-0.148, 4.38, 17.87], [-5.24, 8.672, 17.795], [-2.147, 1.603, 17.936], [-7.113, 5.996, 17.85], [1.677, 2.823, 18.231], [-3.366, 7.246, 18.202], [3.763, 5.852, 18.247], [-5.375, 4.373, 18.281], [-1.309, 5.549, 19.693], [-6.411, 9.592, 19.723], [-3.35, 2.723, 19.678], [-8.272, 7.043, 19.713], [1.41, 5.443, 19.724], [-7.693, 4.026, 19.822], [-0.633, 2.656, 19.681], [-5.595, 6.823, 19.762], [-8.756, 9.539, 19.724], [-1.703, 8.071, 19.732], [-10.536, 6.493, 19.706], [-3.639, 5.221, 19.718], [1.658, 2.806, 21.178], [-3.334, 7.157, 21.255], [3.76, 5.901, 21.2], [-5.326, 4.363, 21.228], [-0.127, 4.449, 21.542], [-5.232, 8.631, 21.627], [-2.137, 1.701, 21.549], [-7.098, 5.964, 21.587], [-7.813, 8.836, 22.035], [-0.658, 7.291, 21.893], [-9.529, 5.51, 21.83], [-2.625, 4.285, 21.912], [1.9, 5.025, 23.068], [-3.204, 9.356, 23.175], [-0.113, 2.282, 23.212], [-5.113, 6.382, 23.282], [-9.699, 8.183, 23.548], [-2.624, 6.744, 23.504], [-7.651, 10.944, 23.446], [-4.733, 3.665, 23.452]]}}, {"contact_face": "(10-10)", "contact_strains_percent": [4.9, -4.3], "area_angstrom2": 91.0, "formula": "As53Ga56Pd70Si32", "electron_barrier_eV": 0.86, "hole_barrier_eV": 0.37, "interface_energy_J_per_m2": 1.05, "rough_electron_barriers_at_the_semiconductors_upper_and_lower_faces_from_the_field_in_its_middle_eV": [0.72, 0.99], "k_mesh": [4, 2, 1], "largest_force_eV_per_angstrom": 0.044, "relaxation_settled": true, "thickest_mixed_layer_angstrom": 0.5, "contact_atoms": 102, "contact_atoms_over_3.6_angstrom_from_the_semiconductors": 73, "structure_from_the_learned_potential": {"lattice_angstrom": [[4.01, 5.671, 0.0], [-12.029, 5.671, 0.0], [1.744, -3.239, 43.51]], "species": ["Pd", "Pd", "Pd", "Pd", "Pd", "Pd", "Pd", "Pd", "Si", "Si", "Si", "Pd", "Pd", "Pd", "Pd", "Si", "Pd", "Pd", "Pd", "Ga", "Ga", "Ga", "Ga", "As", "Pd", "Ga", "As", "As", "Ga", "Ga", "Ga", "As", "As", "As", "As", "As", "Ga", "As", "Ga", "Ga", "Ga", "Ga", "Ga", "Ga", "Ga", "As", "As", "As", "As", "Ga", "As", "Ga", "As", "Ga", "As", "Ga", "As", "Ga", "As", "Ga", "As", "Ga", "As", "Ga", "As", "Ga", "As", "Ga", "As", "Ga", "As", "Ga", "As", "Ga", "As", "Ga", "As", "Ga", "As", "Ga", "As", "Ga", "As", "Ga", "As", "Ga", "As", "Ga", "As", "Ga", "As", "Ga", "As", "Ga", "As", "Ga", "As", "Ga", "As", "Ga", "As", "Ga", "As", "Ga", "As", "As", "As", "As", "As", "Ga", "Ga", "Ga", "Ga", "Ga", "Ga", "As", "Ga", "As", "Ga", "As", "As", "As", "As", "Ga", "Ga", "As", "Ga", "As", "Pd", "Ga", "Pd", "Pd", "Pd", "Pd", "Pd", "Si", "Si", "Pd", "Si", "Pd", "Pd", "Pd", "Si", "Si", "Si", "Pd", "Pd", "Si", "Si", "Pd", "Pd", "Pd", "Pd", "Pd", "Pd", "Pd", "Pd", "Pd", "Pd", "Si", "Si", "Si", "Si", "Pd", "Pd", "Pd", "Pd", "Pd", "Pd", "Pd", "Pd", "Si", "Si", "Si", "Si", "Pd", "Pd", "Pd", "Pd", "Si", "Si", "Si", "Si", "Pd", "Pd", "Pd", "Pd", "Pd", "Pd", "Pd", "Pd", "Pd", "Pd", "Pd", "Pd", "Si", "Si", "Si", "Si", "Pd", "Pd", "Pd", "Pd", "Pd", "Pd", "Pd", "Pd", "Si", "Si", "Si", "Si"], "cartesian_positions_angstrom": [[1.115, 6.409, -17.55], [-5.956, 7.745, -17.5], [-0.977, 3.222, -17.582], [-8.033, 4.756, -17.481], [-5.533, 5.096, -16.398], [1.47, 3.564, -16.447], [-3.594, 7.98, -16.166], [-0.66, 0.866, -16.059], [-7.614, 6.762, -16.055], [-0.41, 5.209, -16.198], [-2.65, 2.672, -15.91], [-0.881, 7.755, -16.04], [-7.809, 9.305, -15.927], [-9.994, 6.147, -15.866], [-2.805, 5.266, -15.785], [-5.407, 9.486, -15.62], [-5.929, 7.431, -14.511], [-0.864, 3.411, -14.591], [-7.626, 4.975, -14.512], [-9.542, 8.085, -14.383], [-2.526, 7.231, -14.056], [-7.762, 11.045, -14.081], [-4.816, 5.266, -14.013], [-2.043, 1.209, -13.838], [-0.315, 6.021, -13.98], [-5.927, 8.388, -12.188], [-8.024, 4.274, -12.145], [-0.004, 4.369, -12.125], [-1.974, 2.892, -12.003], [-9.969, 8.659, -12.028], [-2.126, 8.409, -11.894], [-4.105, 4.129, -11.974], [-7.862, 9.961, -11.92], [-6.015, 7.088, -10.079], [-9.977, 7.167, -10.069], [-1.998, 1.435, -10.014], [-8.006, 5.664, -10.12], [-2.052, 7.001, -9.944], [-4.076, 5.618, -10.012], [-7.962, 11.432, -9.989], [-0.001, 5.683, -10.015], [-6.004, 8.496, -8.052], [-2.039, 8.501, -8.006], [-9.995, 8.527, -8.023], [-2.007, 2.841, -8.01], [-8.032, 4.276, -8.054], [-7.993, 9.948, -8.023], [0.012, 4.246, -8.02], [-4.031, 4.225, -8.003], [-8.019, 5.671, -6.015], [-6.015, 7.088, -6.015], [-4.01, 5.671, -6.015], [-2.005, 7.088, -6.015], [0.0, 0.0, -6.015], [-10.024, 7.088, -6.015], [0.0, 5.671, -6.015], [-2.005, 1.418, -6.015], [-6.015, 8.506, -4.01], [-8.019, 4.253, -4.01], [-6.015, 2.835, -4.01], [-4.01, 4.253, -4.01], [2.005, 2.835, -4.01], [-8.019, 9.924, -4.01], [-2.005, 2.835, -4.01], [0.0, 4.253, -4.01], [-8.019, 5.671, -2.005], [-6.015, 7.088, -2.005], [-4.01, 5.671, -2.005], [-2.005, 7.088, -2.005], [-12.029, 5.671, -2.005], [-10.024, 7.088, -2.005], [0.0, 5.671, -2.005], [-2.005, 1.418, -2.005], [-6.015, 8.506, 0.0], [-8.019, 4.253, 0.0], [-6.015, 2.835, 0.0], [-4.01, 4.253, 0.0], [2.005, 2.835, 0.0], [-8.019, 9.924, 0.0], [-2.005, 2.835, 0.0], [0.0, 4.253, 0.0], [-8.019, 5.671, 2.005], [-6.015, 7.088, 2.005], [-4.01, 5.671, 2.005], [-2.005, 7.088, 2.005], [0.0, 0.0, 2.005], [-10.024, 7.088, 2.005], [0.0, 5.671, 2.005], [-2.005, 1.418, 2.005], [-6.015, 8.506, 4.01], [-8.019, 4.253, 4.01], [-6.015, 2.835, 4.01], [-4.01, 4.253, 4.01], [-10.024, 8.506, 4.01], [-8.019, 9.924, 4.01], [-2.005, 2.835, 4.01], [0.0, 4.253, 4.01], [-8.019, 5.671, 6.015], [-6.015, 7.088, 6.015], [-4.01, 5.671, 6.015], [-2.005, 7.088, 6.015], [0.0, 0.0, 6.015], [-10.024, 7.088, 6.015], [0.0, 5.671, 6.015], [-2.005, 1.418, 6.015], [-0.014, 4.206, 7.966], [-8.026, 4.246, 7.989], [-7.999, 9.931, 8.063], [-4.02, 4.264, 8.069], [-2.033, 2.836, 7.994], [-6.011, 8.499, 8.018], [-2.004, 8.512, 8.033], [-10.002, 8.504, 8.047], [-0.023, 5.724, 9.838], [-8.007, 5.757, 9.906], [-1.978, 1.35, 9.926], [-7.975, 11.322, 10.109], [-6.015, 7.094, 10.033], [-4.044, 5.624, 10.14], [-2.083, 7.1, 10.102], [-10.014, 7.141, 10.126], [-8.151, 4.253, 11.806], [-0.128, 4.134, 11.84], [-6.16, 8.471, 12.057], [-2.136, 2.619, 11.99], [-4.05, 4.189, 12.172], [-9.997, 8.611, 12.176], [-8.013, 10.148, 12.302], [-0.565, 6.584, 12.269], [-2.145, 8.544, 12.304], [-9.092, 6.265, 13.096], [1.816, 6.548, 13.847], [-7.083, 4.538, 14.138], [-0.121, 3.089, 14.156], [-5.141, 7.633, 14.202], [-7.365, 7.068, 14.442], [-0.408, 5.662, 14.382], [-11.449, 5.652, 14.563], [-5.457, 9.962, 14.611], [-4.148, 4.709, 14.626], [-2.285, 7.26, 14.563], [-9.218, 8.69, 14.631], [-2.436, 3.04, 14.724], [-5.813, 3.516, 16.043], [1.1, 2.126, 16.056], [-8.985, 6.14, 16.161], [0.953, 4.776, 16.14], [3.257, 4.824, 16.358], [-3.872, 6.49, 16.266], [0.038, 7.554, 16.161], [-1.837, 4.867, 16.254], [-6.933, 8.902, 16.385], [-6.226, 5.972, 16.34], [-1.213, 1.642, 16.35], [-4.136, 8.988, 16.448], [-2.162, 7.311, 17.744], [-9.337, 8.491, 17.725], [-4.207, 4.356, 17.632], [-11.186, 5.963, 17.743], [-0.268, 5.794, 18.114], [-7.393, 7.062, 18.166], [-2.436, 2.794, 18.11], [-5.336, 10.086, 18.2], [-4.822, 7.133, 18.489], [-0.003, 3.243, 18.302], [-6.785, 4.346, 18.647], [2.24, 5.62, 18.557], [-2.337, 5.056, 19.578], [-9.35, 6.465, 19.715], [-4.36, 2.31, 19.704], [-7.387, 9.347, 19.516], [-2.892, 7.746, 20.025], [2.045, 3.484, 19.964], [-4.793, 5.022, 19.986], [0.167, 0.718, 20.028], [-4.753, 9.264, 20.408], [0.283, 5.129, 20.404], [-6.664, 6.552, 20.424], [-1.659, 2.262, 20.34], [-6.315, 8.401, 21.96], [-1.307, 4.208, 21.9], [-8.394, 5.654, 21.836], [0.634, 7.1, 21.855], [-1.702, 6.715, 21.88], [-8.659, 8.242, 21.778], [-3.653, 3.974, 21.878], [-10.726, 5.246, 21.858], [-4.414, 6.8, 22.063], [0.635, 2.549, 21.863], [-6.385, 3.952, 21.8], [2.608, 5.42, 21.82], [-4.65, 9.459, 23.38], [0.38, 5.117, 23.412], [-6.81, 6.378, 23.434], [-1.707, 2.245, 23.329], [-2.82, 7.877, 23.752], [2.197, 3.576, 23.662], [-4.909, 4.898, 23.754], [0.045, 0.574, 23.708], [-7.314, 9.233, 24.036], [-2.291, 5.03, 24.114], [-9.521, 6.721, 24.008], [-4.373, 2.273, 24.107], [-4.874, 7.216, 25.181], [0.239, 2.772, 25.188], [-6.933, 4.324, 25.428], [2.097, 6.076, 25.443], [-5.398, 9.714, 25.68], [-0.356, 5.658, 25.642], [-7.304, 7.209, 25.676], [-2.238, 2.967, 25.637]]}, "structure_relaxed_in_r2scan": {"lattice_angstrom": [[4.01, 5.671, 0.0], [-12.029, 5.671, 0.0], [1.738, -3.195, 43.489]], "species": ["Pd", "Pd", "Pd", "Pd", "Pd", "Pd", "Pd", "Pd", "Si", "Si", "Si", "Pd", "Pd", "Pd", "Pd", "Si", "Pd", "Pd", "Pd", "Ga", "Ga", "Ga", "Ga", "As", "Pd", "Ga", "As", "As", "Ga", "Ga", "Ga", "As", "As", "As", "As", "As", "Ga", "As", "Ga", "Ga", "Ga", "Ga", "Ga", "Ga", "Ga", "As", "As", "As", "As", "Ga", "As", "Ga", "As", "Ga", "As", "Ga", "As", "Ga", "As", "Ga", "As", "Ga", "As", "Ga", "As", "Ga", "As", "Ga", "As", "Ga", "As", "Ga", "As", "Ga", "As", "Ga", "As", "Ga", "As", "Ga", "As", "Ga", "As", "Ga", "As", "Ga", "As", "Ga", "As", "Ga", "As", "Ga", "As", "Ga", "As", "Ga", "As", "Ga", "As", "Ga", "As", "Ga", "As", "Ga", "As", "As", "As", "As", "As", "Ga", "Ga", "Ga", "Ga", "Ga", "Ga", "As", "Ga", "As", "Ga", "As", "As", "As", "As", "Ga", "Ga", "As", "Ga", "As", "Pd", "Ga", "Pd", "Pd", "Pd", "Pd", "Pd", "Si", "Si", "Pd", "Si", "Pd", "Pd", "Pd", "Si", "Si", "Si", "Pd", "Pd", "Si", "Si", "Pd", "Pd", "Pd", "Pd", "Pd", "Pd", "Pd", "Pd", "Pd", "Pd", "Si", "Si", "Si", "Si", "Pd", "Pd", "Pd", "Pd", "Pd", "Pd", "Pd", "Pd", "Si", "Si", "Si", "Si", "Pd", "Pd", "Pd", "Pd", "Si", "Si", "Si", "Si", "Pd", "Pd", "Pd", "Pd", "Pd", "Pd", "Pd", "Pd", "Pd", "Pd", "Pd", "Pd", "Si", "Si", "Si", "Si", "Pd", "Pd", "Pd", "Pd", "Pd", "Pd", "Pd", "Pd", "Si", "Si", "Si", "Si"], "cartesian_positions_angstrom": [[1.156, 6.324, -17.501], [-5.939, 7.731, -17.488], [-0.959, 3.119, -17.558], [-8.008, 4.716, -17.435], [-5.505, 5.104, -16.367], [1.543, 3.49, -16.546], [-3.581, 7.923, -16.175], [-0.667, 0.788, -15.952], [-7.611, 6.754, -16.096], [-0.344, 5.095, -16.175], [-2.645, 2.671, -15.922], [-0.866, 7.705, -16.019], [-7.762, 9.31, -15.942], [-9.975, 6.148, -15.896], [-2.758, 5.216, -15.732], [-5.343, 9.486, -15.548], [-5.989, 7.473, -14.508], [-0.741, 3.309, -14.612], [-7.624, 5.059, -14.45], [-9.419, 8.061, -14.4], [-2.552, 7.209, -14.039], [-7.595, 10.99, -14.066], [-4.88, 5.388, -13.92], [-2.195, 1.259, -13.888], [-0.414, 5.937, -13.943], [-5.919, 8.375, -12.18], [-8.027, 4.264, -12.112], [-0.048, 4.323, -12.071], [-2.028, 2.895, -12.012], [-9.978, 8.666, -12.08], [-2.126, 8.394, -11.891], [-4.129, 4.152, -11.958], [-7.874, 9.979, -11.891], [-6.028, 7.097, -10.05], [-9.973, 7.182, -10.083], [-2.021, 1.436, -10.012], [-8.006, 5.668, -10.109], [-2.059, 7.01, -9.916], [-4.087, 5.631, -9.984], [-7.971, 11.459, -9.972], [-0.017, 5.684, -10.0], [-6.01, 8.503, -8.039], [-2.047, 8.512, -7.993], [-9.993, 8.525, -8.03], [-2.018, 2.844, -8.009], [-8.039, 4.283, -8.049], [-7.997, 9.959, -8.02], [0.008, 4.239, -8.016], [-4.036, 4.226, -7.991], [-8.019, 5.671, -6.015], [-6.015, 7.088, -6.015], [-4.01, 5.671, -6.015], [-2.005, 7.088, -6.015], [0.0, 0.0, -6.015], [-10.024, 7.088, -6.015], [0.0, 5.671, -6.015], [-2.005, 1.418, -6.015], [-6.015, 8.506, -4.01], [-8.019, 4.253, -4.01], [-6.015, 2.835, -4.01], [-4.01, 4.253, -4.01], [2.005, 2.835, -4.01], [-8.019, 9.924, -4.01], [-2.005, 2.835, -4.01], [0.0, 4.253, -4.01], [-8.019, 5.671, -2.005], [-6.015, 7.088, -2.005], [-4.01, 5.671, -2.005], [-2.005, 7.088, -2.005], [-12.029, 5.671, -2.005], [-10.024, 7.088, -2.005], [0.0, 5.671, -2.005], [-2.005, 1.418, -2.005], [-6.015, 8.506, 0.0], [-8.019, 4.253, 0.0], [-6.015, 2.835, 0.0], [-4.01, 4.253, 0.0], [2.005, 2.835, 0.0], [-8.019, 9.924, 0.0], [-2.005, 2.835, 0.0], [0.0, 4.253, 0.0], [-8.019, 5.671, 2.005], [-6.015, 7.088, 2.005], [-4.01, 5.671, 2.005], [-2.005, 7.088, 2.005], [0.0, 0.0, 2.005], [-10.024, 7.088, 2.005], [0.0, 5.671, 2.005], [-2.005, 1.418, 2.005], [-6.015, 8.506, 4.01], [-8.019, 4.253, 4.01], [-6.015, 2.835, 4.01], [-4.01, 4.253, 4.01], [-10.024, 8.506, 4.01], [-8.019, 9.924, 4.01], [-2.005, 2.835, 4.01], [0.0, 4.253, 4.01], [-8.019, 5.671, 6.015], [-6.015, 7.088, 6.015], [-4.01, 5.671, 6.015], [-2.005, 7.088, 6.015], [0.0, 0.0, 6.015], [-10.024, 7.088, 6.015], [0.0, 5.671, 6.015], [-2.005, 1.418, 6.015], [-0.002, 4.22, 7.976], [-8.015, 4.229, 7.969], [-7.993, 9.933, 8.06], [-4.004, 4.276, 8.065], [-2.018, 2.842, 7.999], [-6.008, 8.489, 8.023], [-1.979, 8.52, 8.017], [-9.999, 8.504, 8.051], [-0.027, 5.756, 9.84], [-7.991, 5.697, 9.902], [-1.975, 1.359, 9.935], [-7.979, 11.332, 10.099], [-6.024, 7.087, 10.032], [-4.03, 5.656, 10.127], [-2.076, 7.122, 10.071], [-9.988, 7.107, 10.112], [-8.098, 4.172, 11.785], [-0.057, 4.046, 11.722], [-6.144, 8.464, 12.069], [-2.134, 2.656, 11.997], [-4.022, 4.237, 12.155], [-9.974, 8.571, 12.194], [-7.99, 10.129, 12.276], [-0.74, 6.37, 12.32], [-2.042, 8.514, 12.314], [-9.071, 6.204, 13.009], [1.707, 6.546, 13.861], [-7.042, 4.541, 14.14], [-0.149, 3.067, 14.082], [-5.205, 7.586, 14.232], [-7.408, 7.023, 14.445], [-0.476, 5.691, 14.482], [-11.44, 5.673, 14.525], [-5.441, 9.945, 14.578], [-4.144, 4.734, 14.634], [-2.314, 7.278, 14.62], [-9.204, 8.673, 14.634], [-2.456, 3.067, 14.706], [-5.822, 3.544, 16.081], [1.065, 2.157, 16.03], [-9.01, 6.149, 16.142], [0.938, 4.74, 16.126], [3.237, 4.869, 16.312], [-3.896, 6.491, 16.281], [0.041, 7.571, 16.207], [-1.84, 4.829, 16.311], [-6.93, 8.992, 16.45], [-6.249, 6.016, 16.374], [-1.23, 1.684, 16.323], [-4.151, 8.988, 16.424], [-2.17, 7.28, 17.734], [-9.358, 8.526, 17.694], [-4.198, 4.379, 17.637], [-11.202, 5.994, 17.709], [-0.278, 5.762, 18.13], [-7.402, 7.114, 18.163], [-2.425, 2.795, 18.132], [-5.332, 10.098, 18.179], [-4.78, 7.099, 18.536], [-0.013, 3.257, 18.322], [-6.75, 4.303, 18.626], [2.247, 5.593, 18.533], [-2.313, 5.002, 19.587], [-9.363, 6.454, 19.667], [-4.334, 2.27, 19.664], [-7.36, 9.324, 19.494], [-2.865, 7.816, 20.01], [2.05, 3.518, 19.945], [-4.806, 5.017, 19.988], [0.135, 0.693, 20.014], [-4.74, 9.317, 20.399], [0.306, 5.169, 20.427], [-6.699, 6.547, 20.404], [-1.677, 2.229, 20.36], [-6.34, 8.426, 21.901], [-1.331, 4.242, 21.876], [-8.416, 5.685, 21.85], [0.633, 7.108, 21.906], [-1.704, 6.76, 21.86], [-8.684, 8.25, 21.745], [-3.677, 3.954, 21.865], [-10.739, 5.265, 21.825], [-4.426, 6.819, 21.995], [0.629, 2.6, 21.798], [-6.404, 4.003, 21.848], [2.603, 5.445, 21.894], [-4.708, 9.452, 23.363], [0.355, 5.088, 23.442], [-6.82, 6.426, 23.426], [-1.685, 2.299, 23.343], [-2.834, 7.876, 23.728], [2.161, 3.543, 23.68], [-4.895, 4.942, 23.738], [0.036, 0.583, 23.727], [-7.372, 9.242, 23.996], [-2.315, 5.067, 24.088], [-9.572, 6.741, 23.962], [-4.39, 2.289, 24.101], [-4.814, 7.19, 25.143], [0.278, 2.698, 25.22], [-6.87, 4.251, 25.311], [2.09, 6.117, 25.467], [-5.424, 9.641, 25.673], [-0.364, 5.686, 25.653], [-7.225, 7.278, 25.667], [-2.214, 2.991, 25.628]]}}], "notes_on_the_results": {"notes": ["the chemical potentials given are in the middle of the range that the two crystals allow; the search could add or remove atoms at those, as if from a reservoir, and the interface energy includes what that gained; had the two crystals been their only source, with pure elements left over, the same cells would give about 1.5 J/m², or less if those elements reacted in turn", "in 1 of its 3 cells the two crystals have mixed, so the interface isn't abrupt: the barrier there is that of the mixed layer found, and not of the contact's own crystal and face, and the interface energy includes the heat of that reaction, as far as this thin cell and short search let it go", "the calculated gap is 0.2 to 0.4 eV narrower than the measured one"]}, "run_times": ["structure search with the learned potential PET-MAD, 3 runs (191 to 264 atoms): 892 to 1,436 s each on 16 vCPUs (AMD EPYC).", "r²SCAN relaxation in our DFT code, 2 runs (211 to 264 atoms): 506 to 684 s each on 60 vCPUs (AMD EPYC).", "r²SCAN single point in our DFT code (264 atoms): 799 s on 60 vCPUs (AMD EPYC).", "r²SCAN relaxation in our DFT code (191 atoms): 698 s on 16 vCPUs (Intel Xeon).", "r²SCAN single point in our DFT code, 2 runs (191 to 211 atoms): 141 to 214 s each on 60 vCPUs (AMD EPYC)."]}